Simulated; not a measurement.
{"formula": "YZrGe4", "space_group": "Amm2", "property": "relaxed structure and formation energy", "method": {"name": "r²SCAN", "program": "dft", "known_error": "On alloys and other crystals with few anions or none in our tests, it missed measured formation enthalpies by 0.05 eV per atom and volumes by 1.5% on average. Its competing phases and elements may have used any of our builds. Put on one zero, their energies agreed within 0.13 meV per atom in nine of ten, but about one magnetic run in fifty ended in another state."}, "notes": ["The hull is built from a list of measured and predicted phases of these elements, in the same method. Most of those were relaxed by a learned potential and then loosely by DFT, which in a few left the potential's cell as it was.", "In our tests the cohesive energies of 22 transition metals missed by 0.4 eV per atom on average, and a compound carries its elements' errors in proportion.", "The states at the Fermi level are averaged over about 0.1 eV.", "A label such as Ge1 counts that element's sites, in the structure's order.", "The formation energy is relative to hcp Y (ferromagnetic in r²SCAN, unlike the real metal; the moments lower that metal by about 40 meV per Y atom), ω-Zr (lower in r²SCAN than its usual form) and diamond Ge.", "Our list of phases has no other structure of this formula, so none was compared."], "values": {"formation_energy_eV_per_atom": -0.651, "energy_above_hull_meV_per_atom": 6, "cohesive_energy_eV_per_atom": 4.87, "band_gap_eV": 0.0, "states_at_fermi_level_per_eV_per_atom": 0.26, "unenhanced_sommerfeld_coefficient_mJ_per_K2_per_mol_of_atoms": 0.61, "density_g_per_cm3": 6.59, "volume_Å3_per_atom": 19.77, "magnetic_order": "none", "dimensions_of_bonding": 3, "is_polar": true, "nearest_neighbours_Å": {"Ge–Ge": 2.52, "Zr–Ge": 2.82, "Y–Ge": 2.92}, "neighbours": {"Y": "10 Ge at 2.92 to 3.33 Å", "Zr": "10 Ge at 2.82 to 3.08 Å", "Ge1": "4 Ge at 2.72 Å, 2 Zr at 2.92 Å and 2 Y at 3.04 Å", "Ge2": "2 Ge at 2.52 Å (98° apart), 4 Zr at 2.82 Å and 2 Y at 3.33 Å", "Ge3": "2 Ge at 2.52 Å (98° apart), 4 Y at 2.92 Å and 2 Zr at 3.08 Å", "Ge4": "4 Ge at 2.72 Å, 2 Zr at 2.91 Å and 2 Y at 3.06 Å"}, "shortest_distances_of_other_pairs_Å": {"Y–Y": 3.81, "Zr–Zr": 3.81, "Y–Zr": 3.94}, "lowest_mixture_of_other_formulas": [{"formula": "ZrGe2", "space_group": "Cmcm", "share_of_atoms": 0.5, "formation_energy_eV_per_atom": -0.625, "structure_is_from": "the Materials Project"}, {"formula": "Y3Ge5", "space_group": "Fdd2", "share_of_atoms": 0.444, "formation_energy_eV_per_atom": -0.774, "structure_is_from": "the Materials Project"}, {"formula": "Ge", "share_of_atoms": 0.056}], "energy_above_that_mixture_meV_per_atom": 6}, "structure": {"cell": {"a": 3.812, "b": 3.883, "c": 16.023}, "sites": [["Y", "2a", 0, 0, 0], ["Zr", "2b", 0.5, 0, 0.2155], ["Ge", "2a", 0, 0, 0.3539], ["Ge", "2a", 0, 0, 0.6691], ["Ge", "2b", 0.5, 0, 0.5664], ["Ge", "2b", 0.5, 0, 0.8507]], "relaxed_in": "r²SCAN", "before_relaxation": {"source": "a guess, made by putting other elements into a known structure and scaling its cell", "space_group": "Amm2", "cell": {"a": 3.876, "b": 3.948, "c": 15.623}, "sites": [["Y", "2a", 0, 0, 0], ["Zr", "2b", 0.5, 0, 0.2099], ["Ge", "2a", 0, 0, 0.3533], ["Ge", "2a", 0, 0, 0.6638], ["Ge", "2b", 0.5, 0, 0.551], ["Ge", "2b", 0.5, 0, 0.8504]]}}, "notes_on_the_results": {"notes": ["DFT reaches this structure both by itself and after a learned potential has taken the relaxation's first steps. No distortion of lower symmetry was looked for, except any that an order of spins or orbitals brings, so the crystal may be unstable against one.", "No lower state came from starting with parallel or opposed spins."]}, "run_times": {"relaxation_and_ground_state": ["The learned potential PET-MAD, first guess at the structure, which DFT may not use (6 atoms): 11 s on 4 vCPUs (AMD EPYC).", "r²SCAN single point, 12 runs: from 7 s (6 atoms, 270 k-points, light settings) to 28 s (12 atoms, 160 k-points, spin-polarised, light settings) on 4 vCPUs (AMD EPYC), summing to 3.1 min.", "r²SCAN single point, 2 runs (12 atoms, spin-polarised, light settings): 13 s (168 k-points) and 15 s (192 k-points) on 16 vCPUs (AMD EPYC).", "r²SCAN relaxation, 2 runs (6 atoms, 6 steps): 14 s (128 k-points) and 23 s (320 k-points) on 4 vCPUs (AMD EPYC).", "r²SCAN single point with band energies (6 atoms, 384 k-points, bands at 302 k-points): 9 s on 16 vCPUs (AMD EPYC).", "Together these used 26 vCPU-minutes."]}}